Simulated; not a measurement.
{"formula": "Ni8RuRh2", "space_group": "C2/m", "property": "Mössbauer parameters", "of": {"nucleus": "99Ru"}, "method": {"name": "r²SCAN", "program": "dft", "known_error": "In our tests its isomer shifts missed 11 measured ones by 0.06 mm/s on average, of a range of 1.9."}, "notes": ["The parameters are for atoms at rest. Velocities are for the γ ray of 89.4 keV. The coupling is eQVzz, for the excited level's tabulated quadrupole moment Q of +231 mb (Stone, IAEA, INDC(NDS)-0833, 2021).", "The hyperfine field rests on the calculated magnetic order, leaves out its orbital and dipolar parts, which can be as large, and isn't given as a value. In our tests on two oxides, with parallel spins, it was 0.9 and 2.9 times the measured one.", "The isomer shift is against Ru metal, from the density at the nucleus by a straight line that is fitted to the measured shifts of 11 sites. Four of those are complex ions, which we calculated in salts of our own choice. We haven't compared this nucleus's calculated couplings with measured ones.", "The gradients are those of the magnetic state, whose order, uneven filling of the orbitals or slight distortion can give a site a gradient or an asymmetry that the structure's symmetry forbids.", "The remaining notes are on the crystal's structure and ground state.", "The ground state leaves out spin–orbit coupling, which is strong on Ru and Rh, and can change or remove the moments, and with them the order and any gap.", "r²SCAN can give a metal moments that are too large, or that the real one lacks, and can choose the wrong order."], "structure": {"cell": {"a": 8.02, "b": 3.59, "c": 9.177, "beta": 105.04}, "sites": [["Ni", "4i", 0.0905, 0, 0.6311], ["Ni", "4i", 0.272, 0, 0.9099], ["Ni", "4i", 0.3697, 0, 0.5468], ["Ni", "4i", 0.4523, 0, 0.1831], ["Ru", "2a", 0, 0, 0], ["Rh", "4i", 0.1836, 0, 0.2782]], "relaxed_in": "r²SCAN", "starting_structure": "a calculated one from the Alexandria database"}, "values": {"sites": {"Ru": {"isomer_shift_mm_per_s": -0.08, "quadrupole_coupling_mm_per_s": 0.09, "Vzz_1e21_V_per_m2": 1.12, "asymmetry": 0.08, "Vzz_axis": "towards a neighbouring Ni", "contact_hyperfine_field_T": null}}}, "ground_state": {"method": "r²SCAN", "program": "dft", "energy_above_hull_meV_per_atom": 41, "magnetic_order": "ferromagnetic"}, "notes_on_the_results": {"notes": ["At Ru the calculation gives a contact hyperfine field of −48.4 T, counted as positive along the crystal's net spin moment.", "By Löwdin's projections, Ru's d orbitals hold 7.37 electrons, and dxy + dx²−y² − (dxz + dyz)/2 − dz² is 0.00, with z along the axis of Vzz. These counts move charge from anions to cations, so they compare only between sites with like neighbours, and to about 0.03 electron. A positive imbalance makes Vzz more positive, but uneven p orbitals, which aren't counted, often outweigh it."]}, "run_times": {"this_property": ["r²SCAN single point with electric field gradients, 2 runs (11 atoms, spin-polarised): 67 s (768 k-points) and 3.8 min (1,600 k-points) on 16 vCPUs (AMD EPYC).", "r²SCAN single point (11 atoms, 768 k-points, spin-polarised): 92 s on 16 vCPUs (AMD EPYC).", "Together these used 1.7 vCPU-hours."]}}